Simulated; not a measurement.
{"formula": "MgV2O6", "space_group": "Pbcn", "property": "surface energy and band edges", "of": {"face": "(1 1 0)", "termination": "O, with O at 0.79 Å and V at 1.38 Å beneath it as cut"}, "method": {"name": "r²SCAN on a slab, with HSE06 for the band edges that are marked so", "program": "dft", "known_error": "In our tests on ten faces, ionisation energies were on average 0.4 eV off in HSE06 and 0.8 in r²SCAN, and up to 1.1 and 1.7 too low (MgO), and seven faces' affinities 0.3 and 0.4 eV off on average, and up to 0.9 and 1.2; the surface energy is untested."}, "notes": ["The band edges are the crystal's own, and leave out the face's states in the gap.", "The cut isn't flat, but goes round some atoms.", "The slab is bare and stoichiometric. A learned potential (PET-OMat) chose its cut and starting positions, from which r²SCAN relaxed it, with its middle held. A reconstruction may have been missed.", "The remaining notes are on the crystal's structure and ground state.", "A real form can lie above another if it is made at high pressure or temperature. DFT can also misrank two forms, as r²SCAN puts rutile above anatase, and hcp Co above bcc.", "In our tests on thirteen oxides of pentavalent V, the gap in r²SCAN was from 13% narrower than the measured one to 30% wider, and more often wider."], "caution": "Some of these results are doubtful; see the notes after them.", "values": {"surface_energy_J_per_m2": 0.83, "ionisation_energy_eV": 8.65, "electron_affinity_eV": 6.16, "ionisation_energy_hse06_eV": 9.37, "electron_affinity_hse06_eV": 5.81, "gap_at_face_eV": 1.81, "filled_surface_states_above_valence_top_eV": 0.67, "tensile_surface_stress_averaged_over_directions_N_per_m": -0.1, "outer_atoms_move_out_from_slab_middle_A": {"O": -0.52}}, "structure": {"cell": {"a": 13.548, "b": 5.57, "c": 4.8}, "sites": [["Mg", "4c", 0, 0.1825, 0.25], ["V", "8d", 0.1624, 0.3154, 0.7452], ["O", "8d", 0.0837, 0.1219, 0.6022], ["O", "8d", 0.0986, 0.401, 0.0476], ["O", "8d", 0.2464, 0.3617, 0.4021]], "relaxed_in": "r²SCAN", "starting_structure": "a calculated one from the Materials Project", "slab": {"atoms": 108, "thickness_A": 15.5, "surface_cell": {"a": 4.8, "b": 14.65, "gamma": 90.0}}}, "ground_state": {"method": "r²SCAN", "program": "dft", "energy_above_hull_meV_per_atom": 21, "magnetic_order": "none"}, "notes_on_the_results": {"notes": ["Relaxing moves O atoms by up to 1.5 Å, so the values are of a face that has rearranged, and may no longer end as it was cut.", "The cut breaks 11.4 Mg–O (2.16 Å) and 11.4 V–O (2.02 to 2.26 Å) bonds per nm², for the two new faces together.", "Another cut of this face gives 0.83 J/m².", "The remaining notes are on the crystal's structure and ground state.", "The crystal lies 21 meV per atom above another structure of this formula, one built by analogy with a form of NiV₂O₆, in space group C2/c.", "Another structure of this formula, a measured one (COD 1522587) in space group C2/m, lies 8 meV per atom below the crystal."]}, "run_times": {"this_property": ["The learned potential PET-OMat, first guess at the structure, which DFT may not use (36 atoms): 11 s on 4 vCPUs (AMD EPYC).", "The learned potential PET-OMat, screening and relaxations of candidate slabs, 4 runs: from 2.7 min (at most 128 atoms, 1 face) to 11 min (at most 128 atoms, 10 faces) on 16 vCPUs (Intel Xeon), summing to 25 min.", "r²SCAN relaxation in a fixed cell, 8 runs (cell with vacuum): from 25 s (36 atoms, 12 k-points, 6 steps) to 98 s (108 atoms, 8 k-points, 7 steps) on 16 vCPUs (AMD EPYC), summing to 8.6 min.", "r²SCAN single point, 8 runs (cell with vacuum): from 12 s (72 atoms, 3 k-points) to 54 s (72 atoms, 10 k-points) on 16 vCPUs (AMD EPYC), summing to 5.2 min.", "r²SCAN single point, 7 runs: from 27 s (36 atoms, 9 k-points, cell with vacuum) to 59 s (36 atoms, 20 k-points, cell with vacuum) on 4 vCPUs (AMD EPYC), summing to 4.8 min.", "r²SCAN single point with band energies, 4 runs (cell with vacuum): from 76 s (72 atoms, 20 k-points, bands at 28 k-points) to 3.6 min (108 atoms, 10 k-points, bands at 22 k-points) on 16 vCPUs (AMD EPYC), summing to 8.3 min.", "r²SCAN single point with band energies, 2 runs (36 atoms, bands at 1 k-point): 19 s (24 k-points) and 24 s (30 k-points) on 4 vCPUs (AMD EPYC).", "HSE06 single point with band energies (36 atoms, 24 k-points, bands at 2 k-points): 56 s on 16 vCPUs (AMD EPYC).", "HSE06 single point, 4 runs (cell with vacuum): from 4.5 min (36 atoms, 9 k-points) to 10 min (72 atoms, 3 k-points) on 16 vCPUs (AMD EPYC), summing to 33 min.", "Together these used 22 vCPU-hours.", "These runs were for 4 cuts of its faces together."]}}